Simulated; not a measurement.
{"material": "amorphous Si₅₃Mg₄₇ oxide", "family": "silicate glasses and oxynitrides", "design": {"base": "Si", "second": "Mg", "second_percent": 47, "third": null, "third_percent": 0, "fourth": null, "fourth_percent": 0, "nitrogen": 0}, "nominal_atomic_percent": {"Mg": 18.58, "O": 60.47, "Si": 20.95}, "method": "One cell of this glass, which learned potentials quenched from the melt and DFT then relaxed. One cell's values scatter about the glass's. Springs kept the hot anions from pairing. So fast a quench leaves more disorder than a real glass has, and the composition may really crystallise or unmix. VASP then calculated the cells in r²SCAN+rVV10 at one k-point, without spin. A cell counts as relaxed if no force is over 0.15 eV/Å. A learned potential proposes how the ions follow a strain or a field, and directions in which it slides are pinned. That can leave one cell's modulus a fifth too high. The moduli are Voigt's averages, an upper bound. Neighbours are counted within 1.32 times the cation's usual distance to its three nearest anions, and their means are over the cations. The mean bond length averages each kind of bond's median. The formation energy is from the elements' crystals and molecules, whose runs had their own cutoff and k-meshes, with no correction. The electrons' responses are plain r²SCAN's. The spectrum is of independent electrons on a finer mesh, with the empty bands raised by HSE06's shift. Tauc's line is fitted where α is 30,000 to 200,000 per cm, and no gap is given where it ends well below the cells' lowest transitions. The index is at 633 nm, from ε∞ in a finite field, with that spectrum's dispersion.", "check_against_measurements": {"summary": "Against measurements on dense films and bulk glasses of oxides and oxynitrides, this method's mean error, and its root-mean-square error in a change, were: density 1% low and 5% (45 cases); Young's modulus 18% low and 21% (29 cases); index 1% high and 3% (34 cases); dielectric constant κ 3% low and 37% (76 cases); Tauc gap 13% low and 23% (31 cases, and 1 with no value). Over amorphous materials of all sorts, they were 1% high and 2% for 50 bond lengths, and 1% high and 13% for 53 coordination numbers. No formation energy or thermal conductivity was compared.", "properties": {"density": {"bar": "met", "least_change_taken_as_resolved": "12%"}, "Young's modulus": {"bar": "missed, with an error in a change of 21% (23% among films), against a bar of 11% and 64% for predicting no change", "least_change_taken_as_resolved": "26%"}, "refractive index": {"bar": "missed, with an error in a change of 4.1% among films, against a bar of 3.5% and 19% for predicting no change", "least_change_taken_as_resolved": "7%"}, "dielectric constant κ": {"bar": "missed, with an error in a change of 37% (45% among films), against a bar of 15% and 90% for predicting no change", "least_change_taken_as_resolved": "57%"}, "Tauc gap": {"bar": "missed, with an error in a change of 23%, against a bar of 9% and 39% for predicting no change", "least_change_taken_as_resolved": "26%"}, "mean bond length": {"bar": "missed, with an error in a change of 2.7% among films, against a bar of 2% and 22% for predicting no change", "least_change_taken_as_resolved": "4%"}, "mean coordination number": {"bar": "missed, with an error in a change of 13% (15% among films), against a bar of 10% and 69% for predicting no change", "least_change_taken_as_resolved": "17%"}}}, "atoms_in_the_cell": {"Mg": 18, "O": 60, "Si": 21}, "density_g_per_cm3": 2.551, "youngs_modulus_gpa": 74.332, "mean_coordination": 4.282, "mean_bond_length_angstrom": 1.812, "formation_energy_ev_per_atom": -2.982, "static_dielectric_constant": 5.678, "refractive_index": 1.547, "tauc_gap_ev": 5.621, "bulk_modulus_gpa": 62.997, "shear_modulus_gpa": 28.516, "electronic_dielectric_constant": 2.36, "hse06_gap_between_levels_at_gamma_ev": 5.186, "failures": [], "structure_from_the_learned_potential": {"cubic_cell_side_angstrom": 10.933, "positions_angstrom": {"Mg": [[9.98, 1.868, 10.863], [10.798, 9.434, 3.88], [0.935, 5.966, 8.323], [1.581, 4.436, 0.439], [9.201, 5.919, 6.56], [2.62, 0.414, 3.697], [10.123, 4.897, 2.865], [10.621, 0.5, 5.947], [5.176, 2.883, 3.638], [6.824, 2.451, 10.175], [8.149, 9.381, 6.441], [8.865, 7.699, 9.098], [3.695, 5.324, 2.647], [3.173, 6.892, 10.238], [8.766, 7.759, 1.43], [8.275, 2.271, 6.984], [10.922, 10.195, 10.727], [5.073, 4.648, 10.793]], "O": [[6.462, 9.97, 5.823], [9.752, 0.362, 9.654], [4.205, 1.363, 2.843], [8.923, 0.319, 6.958], [1.048, 4.36, 2.327], [3.162, 2.278, 9.186], [4.446, 8.222, 5.264], [9.621, 5.881, 4.462], [6.206, 5.812, 1.125], [4.164, 3.966, 7.451], [8.239, 7.594, 5.66], [10.28, 0.342, 3.959], [2.482, 8.647, 9.791], [2.798, 7.082, 3.601], [7.876, 7.265, 10.701], [8.157, 6.121, 8.236], [3.988, 10.651, 5.072], [1.623, 0.176, 9.778], [3.467, 5.934, 5.885], [1.289, 1.862, 3.131], [0.896, 6.036, 10.322], [7.542, 4.041, 6.948], [10.17, 2.416, 6.322], [10.697, 0.573, 1.312], [5.162, 10.856, 0.916], [8.216, 9.438, 8.514], [10.111, 6.248, 1.422], [7.48, 6.81, 3.126], [1.782, 7.971, 5.984], [1.502, 7.561, 1.393], [1.652, 3.035, 7.237], [5.59, 9.66, 3.324], [1.737, 9.546, 3.194], [3.776, 8.7, 1.71], [3.841, 1.644, 6.684], [9.401, 8.332, 3.22], [8.088, 4.439, 2.392], [0.895, 2.7, 10.551], [3.284, 10.302, 7.732], [10.35, 8.339, 10.878], [2.933, 6.049, 8.418], [6.459, 4.247, 9.43], [0.839, 9.634, 7.925], [10.608, 7.376, 7.655], [1.697, 0.422, 5.675], [3.236, 3.693, 3.647], [5.28, 2.602, 0.542], [7.547, 1.352, 8.758], [8.242, 2.43, 0.628], [6.291, 8.506, 1.12], [5.546, 4.83, 3.347], [0.849, 3.846, 4.837], [5.631, 5.959, 7.534], [9.712, 2.625, 2.711], [5.114, 6.914, 10.132], [10.439, 9.308, 5.773], [6.962, 2.198, 3.117], [2.94, 1.39, 0.673], [10.821, 4.871, 7.106], [3.364, 5.212, 0.671]], "Si": [[6.338, 7.183, 0.141], [4.079, 5.575, 7.372], [0.434, 8.521, 6.809], [2.178, 9.831, 8.828], [4.472, 1.382, 1.251], [5.21, 9.488, 1.781], [8.577, 0.087, 8.558], [0.36, 3.542, 6.37], [10.685, 1.289, 2.761], [3.103, 7.354, 5.244], [8.719, 7.202, 4.196], [0.229, 7.028, 0.499], [1.673, 3.451, 3.509], [3.13, 0.233, 6.363], [8.102, 2.777, 2.211], [2.117, 1.671, 10.264], [3.173, 2.754, 7.632], [6.809, 5.438, 2.596], [6.942, 5.059, 8.069], [5.266, 9.602, 4.916], [2.426, 8.285, 2.479]]}}, "structure_relaxed_by_dft": {"cubic_cell_side_angstrom": 10.896, "positions_angstrom": {"Mg": [[9.947, 1.868, 10.803], [10.75, 9.419, 3.852], [0.936, 5.951, 8.296], [1.57, 4.416, 0.438], [9.185, 5.902, 6.53], [2.607, 0.418, 3.686], [10.079, 4.87, 2.852], [10.584, 0.496, 5.932], [5.151, 2.872, 3.654], [6.785, 2.453, 10.138], [8.119, 9.352, 6.432], [8.86, 7.657, 9.072], [3.68, 5.301, 2.635], [3.156, 6.858, 10.21], [8.718, 7.74, 1.423], [8.251, 2.252, 6.974], [0.003, 10.155, 10.699], [5.039, 4.632, 10.752]], "O": [[6.448, 9.971, 5.808], [9.731, 0.347, 9.623], [4.197, 1.349, 2.857], [8.892, 0.301, 6.943], [1.04, 4.355, 2.317], [3.182, 2.278, 9.168], [4.463, 8.179, 5.244], [9.583, 5.861, 4.445], [6.146, 5.803, 1.138], [4.179, 3.95, 7.417], [8.207, 7.573, 5.655], [10.224, 0.355, 3.953], [2.439, 8.604, 9.774], [2.795, 7.066, 3.58], [7.86, 7.186, 10.661], [8.15, 6.08, 8.201], [3.964, 10.59, 5.037], [1.635, 0.181, 9.745], [3.452, 5.901, 5.852], [1.283, 1.857, 3.117], [0.882, 6.01, 10.285], [7.493, 4.01, 6.894], [10.14, 2.396, 6.338], [10.66, 0.575, 1.302], [5.16, 10.841, 0.903], [8.175, 9.384, 8.5], [10.06, 6.226, 1.426], [7.432, 6.799, 3.129], [1.794, 7.962, 5.964], [1.492, 7.534, 1.386], [1.667, 3.017, 7.22], [5.606, 9.618, 3.304], [1.724, 9.533, 3.168], [3.773, 8.682, 1.693], [3.849, 1.62, 6.661], [9.362, 8.311, 3.203], [8.045, 4.431, 2.376], [0.888, 2.696, 10.501], [3.29, 10.236, 7.702], [10.3, 8.309, 10.833], [2.927, 6.021, 8.39], [6.421, 4.242, 9.387], [0.832, 9.621, 7.897], [10.576, 7.357, 7.632], [1.688, 0.423, 5.653], [3.226, 3.677, 3.645], [5.262, 2.627, 0.566], [7.523, 1.346, 8.742], [8.209, 2.422, 0.618], [6.294, 8.492, 1.085], [5.514, 4.815, 3.366], [0.83, 3.83, 4.827], [5.623, 5.96, 7.482], [9.679, 2.636, 2.699], [5.085, 6.885, 10.084], [10.401, 9.278, 5.743], [6.931, 2.185, 3.116], [2.925, 1.408, 0.695], [10.789, 4.855, 7.095], [3.34, 5.201, 0.666]], "Si": [[6.315, 7.148, 0.125], [4.074, 5.558, 7.338], [0.437, 8.503, 6.782], [2.176, 9.794, 8.799], [4.461, 1.395, 1.266], [5.211, 9.466, 1.762], [8.543, 0.07, 8.544], [0.369, 3.522, 6.364], [10.645, 1.294, 2.751], [3.106, 7.33, 5.22], [8.678, 7.186, 4.184], [0.215, 7.001, 0.5], [1.662, 3.443, 3.501], [3.124, 0.213, 6.336], [8.066, 2.772, 2.202], [2.121, 1.673, 10.234], [3.191, 2.737, 7.608], [6.767, 5.425, 2.6], [6.917, 5.038, 8.022], [5.265, 9.571, 4.893], [2.419, 8.27, 2.46]]}}, "run_times": ["melt and quench on the learned potential PET-MAD-S 1.6 (with VASP's single points, to correct its pressure), 6 runs (99 to 101 atoms): 6,031 to 6,284 s each on 4 vCPUs (AMD EPYC).", "r²SCAN+rVV10 relaxation in VASP, 6 runs (99 to 101 atoms): 242 to 453 s each on 16 vCPUs (AMD EPYC, Intel Xeon).", "r²SCAN response to a field in VASP, 4 runs (99 to 101 atoms): 448 to 1,061 s each on 16 vCPUs (AMD EPYC, Intel Xeon).", "r²SCAN+rVV10 force constants in VASP, 4 runs (99 to 101 atoms): 392 to 610 s each on 16 vCPUs (AMD EPYC, Intel Xeon).", "r²SCAN+rVV10 elastic constants in VASP, 6 runs (99 to 101 atoms): 610 to 1,135 s each on 16 vCPUs (AMD EPYC, Intel Xeon).", "HSE06 levels in VASP, 4 runs (99 to 101 atoms): 79 to 139 s each on 16 vCPUs (AMD EPYC).", "r²SCAN optical spectrum in VASP, 4 runs (99 to 101 atoms): 276 to 463 s each on 16 vCPUs (AMD EPYC, Intel Xeon).", "r²SCAN response to a field in VASP (again, by damped steps, as the Born charges had missed their sum rule) (101 atoms): 1,503 s on 16 vCPUs (AMD EPYC)."]}